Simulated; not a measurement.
{"formula": "Ba8Si6Bi", "space_group": "Pbcn", "property": "electric field gradients and quadrupole couplings", "method": {"name": "r²SCAN", "program": "dft", "known_error": "In our tests on 74 crystals, none a known magnet or with a U, 83 quadrupole couplings lay typically 10% from the measured ones, but small ones can be far off, and in four salts with nearly degenerate d orbitals Fe's Mössbauer splittings were mostly 1.6 to 3 times too large."}, "notes": ["The gradients are for atoms at rest. Vzz is the tensor's principal value of largest size. A coupling is the size of eQVzz/h, for the isotope's tabulated quadrupole moment Q (Stone, IAEA, INDC(NDS)-0833, 2021, and for Bi arXiv:2503.19488). A site's number counts its element's sites in the structure's order. The gradients are calculated with harder PAW data than usual, which can change the gradients at elements other than Bi by about a tenth.", "Spin–orbit coupling is left out, which can move the gradients at and beside Bi. In our tests it moved some heavy elements' by next to nothing, and Bi's in Bi₂Se₃ by over half.", "The gradients are those of the magnetic state, whose order, uneven filling of the orbitals or slight distortion can give a site a gradient or an asymmetry that the structure's symmetry forbids. Where it makes a site's atoms differ, the largest is given. An NQR line leaves out the hyperfine field of that order, which would split it."], "caution": "The crystal's structure or ground state is in some doubt; see the notes after the results.", "structure": {"cell": {"a": 8.857, "b": 8.822, "c": 27.092}, "sites": [["Ba", "8d", 0.0549, 0.1811, 0.0841], ["Ba", "8d", 0.17, 0.1338, 0.676], ["Ba", "8d", 0.1836, 0.4964, 0.3127], ["Ba", "8d", 0.2116, 0.4946, 0.477], ["Si", "8d", 0.06, 0.2089, 0.5457], ["Si", "8d", 0.0699, 0.4221, 0.6012], ["Si", "8d", 0.129, 0.2303, 0.892], ["Bi", "4c", 0, 0.1812, 0.25]], "relaxed_in": "r²SCAN", "starting_structure": "a guess, made by putting other elements into another crystal's structure, and relaxing or resizing it with learned potentials"}, "values": {"sites": {"Ba1": {"Vzz_1e21_V_per_m2": 9.96, "asymmetry": 0.47, "isotope": "137Ba", "quadrupole_coupling_size_MHz": 56.9, "highest_NQR_line_MHz": 29.4}, "Ba2": {"Vzz_1e21_V_per_m2": -6.95, "asymmetry": 0.4, "isotope": "137Ba", "quadrupole_coupling_size_MHz": 39.7, "highest_NQR_line_MHz": 20.4}, "Ba3": {"Vzz_1e21_V_per_m2": 1.74, "asymmetry": 0.71, "isotope": "137Ba", "quadrupole_coupling_size_MHz": 9.94, "highest_NQR_line_MHz": 5.37}, "Ba4": {"Vzz_1e21_V_per_m2": 5.63, "asymmetry": 0.76, "isotope": "137Ba", "quadrupole_coupling_size_MHz": 32.2, "highest_NQR_line_MHz": 17.5}, "Si1": {"Vzz_1e21_V_per_m2": 1.92, "asymmetry": 0.47}, "Si2": {"Vzz_1e21_V_per_m2": -3.18, "asymmetry": 0.27}, "Si3": {"Vzz_1e21_V_per_m2": -1.95, "asymmetry": 0.42}, "Bi": {"Vzz_1e21_V_per_m2": 25.3, "asymmetry": 0.03, "Vzz_axis": "at 74° to its shortest bond (to Ba)", "isotope": "209Bi", "quadrupole_coupling_size_MHz": 258, "highest_NQR_line_MHz": 43.0}}}, "ground_state": {"method": "r²SCAN", "program": "dft", "energy_above_hull_meV_per_atom": 3, "magnetic_order": "ferromagnetic", "kind_of_order_is_decided_in_this_method": false}, "notes_on_the_results": {"notes": ["Among the atoms of Bi, Vzz lies along 2 different directions.", "By Löwdin's projections, Bi's p orbital along the axis of Vzz holds 1.27 electrons, and the two across it 1.33 each on average. These counts move charge from anions to cations, so they compare only between sites with like neighbours, and to about 0.03 electron. In our tests an imbalance of under 0.2 electron followed the gradient poorly.", "At Ba1, Ba2, Ba3, Ba4, Si1, Si2 and Si3, a coarser mesh of k-points may change the gradient by up to a quarter, or by 0.04 × 10²¹ V/m² where it is small.", "The remaining notes are on the crystal's structure and ground state.", "The magnetic order is undecided, since a rougher run with opposed spins, which are slight within the atomic spheres, ended near or below parallel spins and wasn't followed up. DFT often gives a metal weak moments that the real one lacks, so this one's may not be real."]}, "run_times": {"this_property": ["r²SCAN single point with electric field gradients, 2 runs (60 atoms, spin-polarised, 800 eV cutoff): 8.2 min (32 k-points) and 17 min (50 k-points) on 32 vCPUs (Intel Xeon).", "r²SCAN single point (60 atoms, 50 k-points, spin-polarised): 17 min on 16 vCPUs (Intel Xeon).", "Together these used 18 vCPU-hours."]}}